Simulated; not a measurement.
{"formula": "SrRuIrSi2", "space_group": "I-4m2", "property": "plasma frequency and Fermi velocity", "method": {"name": "r²SCAN", "program": "The DFT code and BoltzTraP2 26.3.1", "known_error": "In our tests on 28 metals, its plasma frequencies missed the measured ones by 13% in the median and were mostly too high, most of all in the magnets Fe and FeSn, at 1.7 and 2.6 times the measured."}, "notes": ["BoltzTraP2 interpolated the bands from 210 irreducible k-points. The sums over the Fermi surface are at 300 K, without spin–orbit coupling. The plasma frequency is Drude's, unscreened. All electrons are taken to have one mean free path λ, which isn't calculated. Correlations that make electrons heavier are left out."], "values": {"plasma_frequency_eV": 3.96, "rms_fermi_velocity_1e5_m_per_s": 5.26, "resistivity_times_mean_free_path_1e-16_ohm_m2": 16.8, "lowest_plasma_frequency_eV": 3.45, "highest_plasma_frequency_eV": 4.82, "resistivity_times_mean_free_path_along_best_axis_1e-16_ohm_m2": 12.0, "resistivity_times_mean_free_path_along_worst_axis_1e-16_ohm_m2": 21.1}, "structure": {"cell": {"a": 4.184, "c": 10.329}, "sites": [["Sr", "2a", 0, 0, 0], ["Ru", "2c", 0, 0.5, 0.25], ["Ir", "2d", 0, 0.5, 0.75], ["Si", "4e", 0, 0, 0.3591]], "relaxed_in": "r²SCAN", "starting_structure": "a calculated one from the Alexandria database"}, "ground_state": {"method": "r²SCAN", "program": "dft", "energy_above_hull_meV_per_atom": 0, "magnetic_order": "none"}, "notes_on_the_results": {"notes": ["The plasma frequency is 3.45 eV in the ab plane and 4.82 along c, with a root mean square of 3.96. On their own k-mesh, these sums have 0.39 states per eV and atom at the Fermi level.", "The resistivity times λ is 21.1 × 10⁻¹⁶ Ω m² in the ab plane and 12.0 along c, with a harmonic mean of 16.8."]}, "run_times": {"this_property": ["r²SCAN single point with band energies, 3 runs (5 atoms, 512 k-points): from 13 s (bands at 89 k-points) to 27 s (bands at 320 k-points) on 4 vCPUs (AMD EPYC), summing to 59 s.", "BoltzTraP2, band interpolation and Boltzmann transport, 2 runs (5 atoms, 4 bands): 5 s (89 irreducible k-points) and 5 s (210 irreducible k-points) on 4 vCPUs (AMD EPYC).", "Together these used 4.6 vCPU-minutes."]}}